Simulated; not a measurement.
{"subject": "Diffusion of one Y adatom on bare NiSi(010), in the setting Pnma, whose b is the shortest axis", "series": ["Adatoms on bare NiSi(010), in the setting Pnma, whose b is the shortest axis, in which the adatom changes", "Y adatoms on bare faces of compounds and semiconductors, in which the substrate changes"], "substrate": "The cell has Ni₄₀Si₄₀ and one adatom, in 10.18 × 11.09 Å at 90°, and is 22.1 Å high. The slab was cut from the bulk crystal, with 5 atomic layers. The lowest 2 are held at the bulk's places. Its lattice constants are r²SCAN+rVV10's. This five-layer slab takes a (1×2) distortion of up to 0.5 Å, which is calculated and not a measured one, and an adsorbate can change it. So a structure in which the slab's atoms have moved far can count some of that gain as binding. The clean slab was relaxed in each semilocal method, also from one random shake, which found nothing lower by over 0.02 eV.", "method": {"r²SCAN+rVV10": "Plane-wave PAW in the DFT code, with a cutoff of 510 eV (the middle of a smooth one), 3 × 3 k-points centred on Γ, Gaussian smearing of 0.15 eV extrapolated to zero, and a dipole correction. Sites and saddles were run without spin, unless a test of each found a lower magnetic state. Each site and saddle is converged to 0.03 eV/Å on DFT's own forces, and each saddle's DFT curvature along its path is negative or nearly zero, unless a doubt says otherwise. Forces had an SCF tolerance of 1e-6 eV an atom, which is looser than the default. Each energy had the default, and the program's search for lower electronic states.", "rev-vdW-DF2": "Converged in the same way in the same cell, with a cutoff of 420 eV. Its points began at r²SCAN+rVV10's, and it had no search of its own for other sites or paths.", "RPBE": "Converged in the same way in the same cell, with a cutoff of 420 eV. Its points began at r²SCAN+rVV10's, and it had no search of its own for other sites or paths.", "search": "The learned potential PET-OMat-S v1.0.0 and then PET-MAD-S v1.6.0, corrected to this case's 51 r²SCAN+rVV10 points, proposed the structures. From 25 unlike places it found 3 sites and traced 7 paths between sites. Exchange with the surface's atoms isn't covered. Every energy here is DFT's, but which sites a saddle joins, and the stability of each point in other directions, rest on that corrected potential.", "left_out": "The energies have no zero-point or thermal part, and no spin–orbit coupling. The cell is neutral, and the surface has no defects but those named."}, "known_errors": ["Against 87 measured barriers on flat faces, mostly of metals, r²SCAN+rVV10's median error is 26% (0.08 eV), more often too high than too low, which misses our mark of 20%. Between cases that share an adatom or a substrate and differ by over 0.1 eV, it has the right order in 169 of 186 pairs, with a mean error of 47% of the mean difference. The measurements have errors too, and those of different laboratories sometimes differ severalfold. Only 9 of them aren't on metals (Ge(001), Si(001), TiO2(110), graphene), and there the median error is 31% (0.09 eV), or 26% in PBEsol.", "Against 26 measured adsorption energies of metal atoms, nearly all on metals, r²SCAN+rVV10's median error is 26% (0.53 eV; always guessing the measured median gives 15%), and it binds too strongly in 21. That misses our mark of 10%.", "A harder search from other starts, begun on another potential, was made for 19 random cases of this sort (4 slower ones, on the less symmetric faces above all, had not ended, and may do worse). It changed 1 of 18 barriers by over 0.03 eV (+0.12 eV), and 3 more had a value in only one of the searches. Rearranged structures are only met by chance, and it met one over 0.1 eV below the usual search's lowest in 4 of those cases. In one its lowest site was 0.1 eV (3%) lower.", "Thicker or wider slabs of this sort weren't tried with an adatom."], "meanings": "An adsorption energy is from the clean slab and the free atom, and is negative where the atom binds. A barrier for hopping is the highest saddle on the lowest route that was found from the adatom's lowest site to a copy of it, less that site's energy. A structure counts as rearranged, and not as a site, if an atom of the slab has left its place, or if the adatom lies over 2 Å below where it would touch the slab from above (by covalent radii).", "doubts": ["Some of these results are doubtful; see the notes after them."], "energies_eV": {"barrier for hopping, in the easiest direction": {"r²SCAN+rVV10": 1.422, "rev-vdW-DF2": 1.3, "RPBE": 1.233}, "barrier for hopping, in any other direction": {"r²SCAN+rVV10": 1.47, "rev-vdW-DF2": 1.312, "RPBE": 1.492}, "adsorption energy": {"r²SCAN+rVV10": -6.166, "rev-vdW-DF2": -5.864, "RPBE": -5.308}, "adsorption energy in the rearranged structure": {"r²SCAN+rVV10": -6.385}}, "agreement_between_methods": ["The barrier for hopping spans 0.189 eV among these 3 methods, or 14% of their mean size.", "The adsorption energy spans 0.858 eV among these 3 methods, or 15% of their mean size.", "They agree on the sign of each energy that more than one of them gives."], "routes_in_r²SCAN+rVV10": {"barrier for hopping, in the easiest direction": "On the corrected potential the route has 2 moves, of 3.2 and 3.2 Å, and advances by (-5.1, 0.0) Å.", "barrier for hopping, in any other direction": "On the corrected potential the route has 5 moves, of 3.2, 4.0, 2.9, 0.6 and 4.0 Å, and advances by (-5.1, -11.1) Å."}, "sites_and_saddles_in_r²SCAN+rVV10": {"lowest site": {"nearest_neighbours_A": "1 Ni at 2.63, 2 Si at 2.75, 1 Si at 3.05, 1 Si at 3.07, 1 Ni at 3.14", "height_over_the_clean_slab's_outermost_atom_A": 1.41, "most_displaced_atom_of_the_slab": "Si, by 0.21 Å", "adatom's_Bader_charge_e": 1.6, "adatom's_Hirshfeld_moment_muB": 0.0, "change_in_the_work_function_eV": -1.05, "atoms_around_the_adatom_A": "Y 0.00 0.00 0.00; Ni 1.10 1.87 -1.49; Si 0.29 -2.43 -1.25; Si -2.42 0.28 -1.26; Si -0.48 0.94 -2.86; Si 2.76 0.37 -1.27; Ni 1.19 -0.67 -2.83; Ni -1.40 2.56 -1.46; Ni -1.33 -1.28 -2.77"}, "saddle of the hop in the easiest direction": {"energy_over_the_lowest_site_eV": 1.422, "nearest_neighbours_A": "1 Si at 2.61, 1 Si at 2.65, 1 Ni at 3.17, 1 Ni at 3.19", "height_over_the_clean_slab's_outermost_atom_A": 1.75, "most_displaced_atom_of_the_slab": "Si, by 0.22 Å", "adatom's_Bader_charge_e": 1.48, "adatom's_Hirshfeld_moment_muB": 0.0, "change_in_the_work_function_eV": -1.35, "adatom's_rough_share_of_the_motion_along_the_path": 0.94, "atoms_around_the_adatom_A": "Y 0.00 0.00 0.00; Si 1.49 1.35 -1.68; Si -1.35 -1.50 -1.71; Ni -0.27 0.20 -3.15; Ni -0.36 2.63 -1.77; Si 0.60 -2.01 -3.19; Ni 2.26 -0.40 -3.15; Ni 2.13 -2.87 -1.79; Si -1.90 1.81 -3.20; Ni -0.37 -3.69 -1.85"}, "saddle of the hop in another direction": {"energy_over_the_lowest_site_eV": 1.47, "nearest_neighbours_A": "1 Ni at 2.35", "height_over_the_clean_slab's_outermost_atom_A": 1.86, "most_displaced_atom_of_the_slab": "Ni, by 0.58 Å", "adatom's_Bader_charge_e": 1.52, "adatom's_Hirshfeld_moment_muB": 0.0, "change_in_the_work_function_eV": -1.35, "adatom's_rough_share_of_the_motion_along_the_path": 0.93, "atoms_around_the_adatom_A": "Y 0.00 0.00 0.00; Ni -0.15 -0.26 -2.33; Si -0.97 1.99 -1.78; Si 1.55 -1.74 -1.73; Ni 2.27 0.48 -1.96; Ni -2.63 0.41 -1.93; Si 0.83 1.18 -3.59; Si -1.85 -0.90 -3.56; Si -1.04 -3.63 -1.82"}, "other site 1": {"energy_over_the_lowest_site_eV": 0.087, "nearest_neighbours_A": "1 Ni at 2.68, 1 Si at 2.76, 1 Si at 2.82, 1 Si at 2.87, 1 Ni at 2.97, 1 Ni at 3.09", "height_over_the_clean_slab's_outermost_atom_A": 1.28, "most_displaced_atom_of_the_slab": "Si, by 1.03 Å, with its neighbours 1 Ni at 2.28, 1 Ni at 2.36, 1 Si at 2.39, 1 Ni at 2.57, 1 Y at 2.76 Å", "adatom's_Bader_charge_e": 1.62, "adatom's_Hirshfeld_moment_muB": 0.0, "change_in_the_work_function_eV": -0.84, "atoms_around_the_adatom_A": "Y 0.00 0.00 0.00; Ni 1.64 -1.64 -1.34; Si -2.53 0.74 -0.82; Si 0.84 2.47 -1.08; Si 0.00 -0.84 -2.74; Ni -0.77 -2.56 -1.29; Ni -0.82 1.42 -2.62; Ni 1.68 0.79 -2.69; Si 3.32 -0.21 -1.25; Ni -3.31 -1.43 -1.32; Ni -0.94 3.84 -1.32"}, "rearranged structure": {"energy_over_the_lowest_site_eV": -0.219, "nearest_neighbours_A": "1 Ni at 2.85, 1 Si at 2.91, 1 Si at 2.92, 1 Ni at 2.96, 1 Ni at 2.97, 2 Si at 3.00, 1 Si at 3.06, 1 Ni at 3.11", "height_over_the_clean_slab's_outermost_atom_A": 0.79, "most_displaced_atom_of_the_slab": "Ni, by 3.62 Å, with its neighbours 1 Si at 2.22, 1 Si at 2.27, 1 Si at 2.35, 1 Ni at 2.40, 1 Ni at 2.52, 1 Ni at 2.54, 1 Ni at 2.76, 1 Y at 2.85 Å", "adatom's_Bader_charge_e": 1.72, "adatom's_Hirshfeld_moment_muB": 0.0, "change_in_the_work_function_eV": -0.47, "atoms_around_the_adatom_A": "Y 0.00 0.00 0.00; Ni 1.23 -2.53 -0.42; Si -1.54 -0.06 -2.47; Si -0.83 2.69 -0.77; Ni -2.53 1.22 -0.91; Ni 0.10 -1.60 -2.50; Si 1.00 1.73 -2.24; Si 2.83 -0.94 -0.25; Si -0.96 -2.83 -0.65; Ni 2.73 1.22 -0.87; Si -3.14 -0.93 -0.69; Ni 0.07 0.51 -4.04; Ni -2.42 -2.27 -2.44"}}, "clean_surface": {"work_function_eV": {"r²SCAN+rVV10": 4.83, "rev-vdW-DF2": 4.97, "RPBE": 4.65}, "top_layer's_d_band_centre_from_the_Fermi_level_eV": {"r²SCAN+rVV10": {"Ni": -1.93}}}, "free_atom": {"moment_muB": {"r²SCAN+rVV10": 1.0, "rev-vdW-DF2": 1.0, "RPBE": 1.0}}, "notes_on_the_results": {"doubts": ["The search met a structure in which the atom has gone beneath the surface, or displaced or reacted with its atoms, and which is 0.22 eV lower in r²SCAN+rVV10. So any barriers are those of a metastable adatom, and the barrier to that structure, which wasn't calculated, may be lower.", "In r²SCAN+rVV10 a path between sites that is lower than the hop leads down into a rearranged structure, on the corrected potential. It wasn't counted as a hop, so the atom may well sink or react before it hops, and no rates are given.", "At the saddle of the hop in another direction an atom far from the adatom has moved by 0.4 Å, so its energy probably depends on the cell's size.", "At the other site 1 an atom far from the adatom has moved by 0.8 Å, so its energy probably depends on the cell's size."]}, "run_times": ["r²SCAN+rVV10 relaxation of a clean slab (80 atoms): 416 s on 16 vCPUs (AMD EPYC).", "search for sites and paths on the learned potential PET-OMat-S v1.0.0 (81 atoms): 436 s on 8 vCPUs (Intel Xeon).", "r²SCAN+rVV10 single points that steer the search in the DFT code, 14 runs (81 atoms): 12 to 21 s each on one H100.", "search for sites and paths on the learned potential PET-MAD-S v1.6.0, corrected to the DFT points so far, 5 runs (81 atoms): 196 to 883 s each on 8 vCPUs (AMD EPYC, Intel Xeon).", "r²SCAN+rVV10 points that settle a minimum, and its search for lower states, in the DFT code, 4 runs (81 atoms): 41 to 54 s each on one H100.", "r²SCAN+rVV10 points that settle a saddle, and its search for lower states, in the DFT code, 4 runs (81 atoms): 46 to 58 s each on one H100.", "r²SCAN+rVV10 single point of a clean slab, with the search for lower states, in the DFT code (80 atoms): 361 s on 16 vCPUs (AMD EPYC).", "r²SCAN+rVV10 states of a free atom in the DFT code (1 atoms): 197 s on 8 vCPUs (Intel Xeon).", "r²SCAN+rVV10 single points for the adatom's vibrations in the DFT code, 3 runs (81 atoms): 23 to 25 s each on one H100.", "rev-vdW-DF2 relaxation of a clean slab, 2 runs (80 atoms): 69 to 359 s each on 16 vCPUs (AMD EPYC).", "rev-vdW-DF2 single point of a clean slab, with the search for lower states, in the DFT code (80 atoms): 268 s on 16 vCPUs (AMD EPYC).", "rev-vdW-DF2 states of a free atom in the DFT code (1 atoms): 65 s on 8 vCPUs (Intel Xeon).", "rev-vdW-DF2 points that settle a saddle, and its search for lower states, in the DFT code, 3 runs (81 atoms): 33 to 47 s each on one H100.", "rev-vdW-DF2 points that settle a minimum, and its search for lower states, in the DFT code, 3 runs (81 atoms): 31 to 50 s each on one H100.", "RPBE relaxation of a clean slab, 2 runs (80 atoms): 72 to 284 s each on 16 vCPUs (AMD EPYC).", "RPBE single point of a clean slab, with the search for lower states, in the DFT code (80 atoms): 242 s on 16 vCPUs (AMD EPYC).", "RPBE states of a free atom in the DFT code (1 atoms): 20 s on 8 vCPUs (AMD EPYC).", "RPBE points that settle a saddle, and its search for lower states, in the DFT code, 3 runs (81 atoms): 39 to 53 s each on one H100.", "RPBE points that settle a minimum, and its search for lower states, in the DFT code, 3 runs (81 atoms): 29 to 35 s each on one H100."]}